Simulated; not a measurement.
{"formula": "CaTa2O6", "space_group": "Pnma", "property": "the electronic and static permittivities, Born charges and optical vibrations at Γ", "method": {"name": "a repeat of the dielectric response, starting from the crystal as relaxed in r²SCAN", "program": "VASP 6.6.1", "run_in": "r²SCAN", "the_first_calculation_was_run_in": "r²SCAN", "as_run": ["VASP calculated the response to a field from finite fields, and the vibrations at Γ from displacements in r²SCAN, for the crystal as our DFT code relaxed it."], "by_quantity": ["birefringence: r²SCAN, of the electrons alone, at long wavelengths; in size", "refractive index: r²SCAN, of the electrons alone, at long wavelengths"], "the_first_calculation_in_general": "Perturbation theory gives the electronic permittivity and, except in most magnets, the Born charges. Where it can't take the ground state's functional, another stands in. Harmonic vibrations give the ions' part. Against measurements, r²SCAN's electronic permittivity was typically 5% off (HSE06's 2%), at worst 31% high or 66% low, and the top frequency 3%. Across 120 crystals, r²SCAN's static permittivity was typically 4% off below 20, and 21% above. Our DFT code gives the electrons' response and force constants. A repeat uses VASP. Our own scripts take slopes where runs give only forces or Berry phases, impose symmetry and sum rules, find the modes, and apply Gonze and Lee's formulas.", "caveats": ["VASP's response to a field is on a fixed k-mesh, and unlike our DFT code's has no test of its own error."]}, "notes": ["VASP calculated the response to a field from finite fields, and the vibrations at Γ from displacements in r²SCAN, for the crystal as our DFT code relaxed it.", "VASP's response to a field is on a fixed k-mesh, and unlike our DFT code's has no test of its own error. We set its finite fields up to 2.5 times as strong as those from which VASP warns of tunnelling."], "structure": {"cell": {"a": 11.093, "b": 7.505, "c": 5.363}, "sites": [["Ca", "4c", 0.0419, 0.25, 0.0416], ["Ta", "8d", 0.1411, 0.5056, 0.538], ["O", "4c", 0.1449, 0.25, 0.4479], ["O", "4c", 0.378, 0.25, 0.1631], ["O", "8d", 0.0241, 0.5406, 0.2712], ["O", "8d", 0.2122, 0.061, 0.8704]], "relaxed_in": "r²SCAN", "starting_structure": "a measured one from the Crystallography Open Database"}, "values": {"electronic_permittivity": 4.53, "static_permittivity": 36.0, "refractive_index": 2.129, "birefringence": 0.178, "lowest_optical_vibration_at_Γ_in_cm⁻¹": 52, "highest_vibration_at_Γ_without_the_longitudinal_shift_in_cm⁻¹": 914, "highest_vibration_at_Γ_with_the_longitudinal_shift_in_cm⁻¹": 914}, "notes_on_the_results": {"notes": ["Electronic permittivity ε∞, with the ions held: 4.65 along a, 4.85 along b and 4.10 along c, with a mean of 4.53. Well below the gap and above the vibrations, the mean gives a refractive index of 2.129, and the birefringence is 0.178.", "Born charges in e, as means over directions: Ca +2.61 (principal values +2.29, +2.39 and +3.16), Ta +6.87 (principal values +5.32, +7.39 and +7.90), O1 −2.91 (principal values −5.92, −1.58 and −1.23), O2 −2.89 (principal values −5.61, −1.76 and −1.31), O3 −2.54 (principal values −3.75, −2.21 and −1.68), O4 −2.73 (principal values −5.24, −1.77 and −1.18).", "Static permittivity, with the ions free and the cell held: 38.7 along a, 53.9 along b and 15.4 along c, with a mean of 36.0. Of the 31.4 that the ions add to the mean, 8.42 comes from the vibration at 131 cm⁻¹ (kinetic energy 64% Ta and 26% O), 5.54 from that at 208 cm⁻¹ (63% O and 34% Ca) and 4.33 from that at 215 cm⁻¹ (76% O and 17% Ca). The lowest vibration that adds 0.1 or more is at 108 cm⁻¹ (64% Ta, 22% O and 14% Ca), and adds 3.43. The polar vibrations' mean frequency, weighted by what each adds and taken over inverse squares, is 167 cm⁻¹.", "Optical vibrations at Γ, without the longitudinal shift, run from 52 to 914 cm⁻¹, and number 105. The lowest one's kinetic energy is 92% Ta, and the highest one's 99% O. With the field that a long polar wave brings, the polar vibrations reach 901 cm⁻¹ at most, so the highest frequency is still the 914 of one that isn't polar."]}, "run_times": {"this_calculation": ["VASP, r²SCAN finite-field permittivity and Born charges with their ground state (36 atoms, 24 k-points): 8.5 h on 16 vCPUs (AMD EPYC).", "VASP, r²SCAN forces in one displaced cell for Γ phonons, 30 runs (36 atoms, 24 k-points): 4.4 to 9.8 min each on 16 vCPUs, summing to 3.5 h.", "Together these used 191 vCPU-hours."]}}